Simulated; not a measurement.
{"material": "Ruddlesden–Popper Sr₂HfO₄, as a (001) film at −2% biaxial strain", "wanted": "its permittivity, soft modes and gap, as a capacitor's dielectric", "series": ["Ruddlesden–Popper Sr₂MO₄, as a (001) film at −2% biaxial strain: M changes", "Ruddlesden–Popper Sr₂HfO₄, as a (001) film under biaxial strain: the strain changes", "Ruddlesden–Popper A₂HfO₄, as a (001) film at −2% biaxial strain: A changes", "Ruddlesden–Popper Srₙ₊₁HfₙO₃ₙ₊₁, as a (001) film at −2% biaxial strain: n changes"], "method": "Plane-wave PAW DFT in VASP 6.6.1 (a patched build, r10), at 0 K and without spin, in a neutral periodic cell, Sr₈Hf₄O₁₆. It has a cutoff of 600 eV, mostly the GW potentials, a correction for Pulay stress, and 8 k-points, moved a quarter of a step off Γ. The learned potential PET-MAD searched for distortions from 33 shaken starts, and PBEsol relaxed its lowest 3 minima and went on from the lowest. Each functional relaxed the atoms and the lattice itself, and went on downhill wherever a vibration at Γ was unstable, alone or with a strain, whose stiffness was taken from the learned potential. So only distortions with this cell's period were tried. The film is a bulk cell with no surfaces, which can stretch and shear out of its plane. Its strain is counted from the stress-free cell's lattice in the same functional, made tetragonal at its own volume, and is positive in tension. Force constants are by central differences: along all 81 directions in PBEsol, and along the soft and polar ones (17 in r²SCAN+rVV10 and 17 in the LDA) in the others, with PBEsol's between the rest. Optical permittivities and Born charges are by perturbation theory, which VASP doesn't have for meta-GGAs. So each permittivity that is labelled r²SCAN+rVV10 has that functional's structure and forces, but PBEsol's optical part and Born charges on that structure. For fields of 1 MV/cm, the atoms are relaxed at fixed strain under the field's forces on their zero-field Born charges, with the symmetry that the field leaves. Gaps are on a finer mesh through Γ. A hybrid's is for the r²SCAN+rVV10 structure, as PBEsol's gap there plus the hybrid's change from it on a coarse mesh. The dielectric-dependent hybrid is PBE0 with its share of exact exchange set to 1 over PBEsol's mean optical permittivity there.", "definitions": "Permittivities are relative and at fixed strain, for one domain with classical ions at 0 K, and have no part from moving walls, hopping defects or carriers. a, b and c are the conventional axes of the ideal Ruddlesden–Popper structure, as this cell deforms them. Where it shears them, values along a, b and c are along the three perpendicular directions that lie nearest to them. A mean is a third of the trace. A numerical range is for every force constant being 0.1 eV/Å² stiffer or softer, and a permittivity is given as over a value where a direction that carries a dipole is too flat to resolve. The permittivity between two fields is the change in electric displacement over the change in field, each applied to the relaxed cell. An axis's soft mode is the lowest transverse vibration that gives at least a tenth of the ions' permittivity along it, or else the one that gives most. Where several give about a tenth, a slight change in the forces can change which that is. Even with no strain, a film's plane can split equal vibrations, and so their share. A negative frequency is an imaginary one. A polar distortion is one that allows a polarisation which the ions on their ideal sites wouldn't, and may be only a dopant's off-centring. Shifts are from the nearest ideal sites, less the anions' mean shift. Their polarisation has no part from the electrons, and includes that of the atoms that move around a dopant or vacancy, which isn't ferroelectricity. Space groups hold within 0.012 Å, and coordinations are Hoppe's effective ones. A cell's framework is the bonds of the cations on Hf's sites, up to 1.3 times each one's mean length. The cell counts as its phase while it keeps most of the ideal framework's bonds, gains few others, and keeps roughly its shape, so it may be tilted, distorted, or rebuilt around a dopant.", "known_errors": ["Against measurements, where the first method is judged by marks that were set beforehand. In these checks alone, a cell with any polar distortion counts as having a 1/ε of 0, since none of the measured crystals is ferroelectric.", "1/ε of zirconates, hafnates, scandates and like perovskites at room temperature, in r²SCAN+rVV10, PBEsol and the LDA: 22 values are off by a mean 10%, 13% and 11%, or with signs −2.5%, −8% and −2.3% (mark 20%). That passes.", "1/ε between undoped oxides or their axes, in r²SCAN+rVV10, PBEsol and the LDA: 20 changes are off by 23%, 24% and 26% of their mean size (mark 50%); the sign is right in 20, 20 and 20 of 20 (mark 80%). That passes. Scored again afterwards, with each polar cell's own permittivity: 20 changes are off by 24%, 26% and 26% of their mean size; the sign is right in 20, 19 and 20 of 20.", "Anatase's soft mode under strain, with no measurement on strained rutile, in r²SCAN+rVV10, PBEsol and the LDA: 3 changes are off by 113%, 121% and 62% of their mean size (mark 50%); the sign is right in 3, 3 and 3 of 3 (mark 100%). That misses.", "The permittivity in a field has no check against measurements for such oxides.", "Undoped oxides' soft modes at room temperature, in r²SCAN+rVV10, PBEsol and the LDA: 11 values are off by a mean 17%, 27% and 15%, or with signs −14%, −27% and −9% (mark 15%). That misses.", "Lattice constants from rutile to RuO₂, IrO₂ and SnO₂, in r²SCAN+rVV10, PBEsol and the LDA: 6 changes are off by 10%, 17% and 16% of their mean size (mark 20%); the sign is right in 6, 6 and 6 of 6 (mark 100%). That passes.", "Undoped oxides' lattice constants at room temperature, in r²SCAN+rVV10, PBEsol and the LDA: 12 values are off by a mean 0.2%, 0.3% and 1.2%, or with signs −0.2%, −0.3% and −1.2% (mark 0.5%). That passes.", "Undoped oxides' optical permittivity, which for the first method is PBEsol's on its structure, in r²SCAN+rVV10, PBEsol and the LDA: 7 values are off by a mean 15%, 16% and 15%, or with signs 15%, 16% and 15% (mark 10%). That misses.", "Undoped oxides' gaps, mostly optical ones, in HSE06, the dielectric-dependent hybrid, r²SCAN+rVV10, PBEsol and the LDA: 18 values are off by a mean 8%, 6%, 29%, 42% and 40%, or with signs −2.6%, 3.0%, −29%, −42% and −40% (mark 10%); 11 changes are off by 38%, 20%, 38%, 48% and 43% of their mean size (mark 50%); the sign is right in 10, 11, 10, 9 and 10 of 11 (mark 80%). That passes.", "A ferroelectric cell's permittivity is that of one frozen domain. So a dopant or strain that makes it more polar can lower it here, and yet raise it at room temperature, by bringing the Curie point nearer. No such permittivity has a check against measurements.", "A finer k-mesh moved a soft mode's force constant by up to 0.1 eV/Å² in rutile, anatase and SrTiO₃, which is about 3% of a permittivity of 100, and 30% of one of 1,000. Equivalent axes can differ by as much. Four cases were repeated whole on finer meshes, which moved their gaps by under 1%.", "In the first 63 repeats in Quantum ESPRESSO, with other potentials, PBEsol's 1/ε differed by a median 3%. Soft crystals differed more: KTaO₃'s permittivity was about 330 here and 2,500 there, and BaO's 109 and 75.", "The learned potential slightly favours polar forms. Of the first 135 cells that were searched again from another seed, two ended lower, by 1 and 4 meV per formula unit. "], "static_permittivity_normal_to_the_film": {"r²SCAN+rVV10": 13.8, "PBEsol": 14.5, "LDA": 13.8}, "static_permittivity_along_a_b_c": {"r²SCAN+rVV10": [28.7, 28.7, 13.8], "PBEsol": [27.8, 27.8, 14.5], "LDA": [26.1, 26.1, 13.8]}, "mean_static_permittivity": {"r²SCAN+rVV10": 23.7, "PBEsol": 23.4, "LDA": 22.0}, "principal_static_permittivities": {"r²SCAN+rVV10": [13.8, 22.9, 34.4], "PBEsol": [14.5, 22.2, 33.5], "LDA": [13.8, 21.1, 31.0]}, "optical_permittivity_along_a_b_c": {"PBEsol on the r²SCAN+rVV10 structure": [4.1, 4.1, 4.12], "PBEsol": [4.1, 4.1, 4.1], "LDA": [4.12, 4.12, 4.11]}, "normal to the film": {"static_permittivity's_numerical_range": {"r²SCAN+rVV10": [13.7, 13.9], "PBEsol": [14.3, 14.6], "LDA": [13.7, 14.0]}, "permittivity_between_fields_of_±1_MV_per_cm": {"r²SCAN+rVV10": 13.8, "PBEsol": 14.5, "LDA": 13.8}, "polarisation_gained_in_each_field_uC_per_cm2": {"r²SCAN+rVV10": [1.13, 1.13], "PBEsol": [1.19, 1.19], "LDA": [1.14, 1.14]}, "energy_stored_in_each_field_J_per_cm3": {"r²SCAN+rVV10": [0.56, 0.56], "PBEsol": [0.6, 0.6], "LDA": [0.57, 0.57]}}, "soft_mode_along_a_b_c_per_cm": {"r²SCAN+rVV10": [81, 81, 177], "PBEsol": [83, 83, 168], "LDA": [85, 85, 175]}, "its_share_of_the_ions'_permittivity": {"r²SCAN+rVV10": [0.19, 0.19, 0.11], "PBEsol": [0.15, 0.15, 0.16], "LDA": [0.13, 0.13, 0.14]}, "the_cell's_lowest_and_highest_optical_vibration_per_cm": {"PBEsol": [57, 821]}, "gap_eV": {"r²SCAN+rVV10": 4.83, "PBEsol": 4.2, "LDA": 4.19, "HSE06": 5.79, "dielectric-dependent hybrid": 6.44}, "dielectric-dependent_hybrid's_share_of_exact_exchange": 0.243, "space_group": {"r²SCAN+rVV10": "Pbca", "PBEsol": "Pbca", "LDA": "Pbca"}, "a_b_c_A": {"r²SCAN+rVV10": [4.021, 4.021, 12.944], "PBEsol": [4.029, 4.029, 12.835], "LDA": [3.996, 3.996, 12.716]}, "angles_deg": {"r²SCAN+rVV10": [90.0, 90.0, 90.0], "PBEsol": [90.0, 90.0, 90.0], "LDA": [90.0, 90.0, 90.0]}, "volume_per_formula_unit_A3": {"r²SCAN+rVV10": 104.63, "PBEsol": 104.16, "LDA": 101.51}, "mean_polar_shift_of_Hf_along_a_b_c_A": {"r²SCAN+rVV10": [0.0, 0.0, 0.0], "PBEsol": [0.0, 0.0, 0.0], "LDA": [0.0, 0.0, 0.0]}, "mean_angle_at_the_anions_that_join_octahedra_deg": {"r²SCAN+rVV10": 157.5, "PBEsol": 156.7, "LDA": 156.0}, "as_a_film": {"normal_along_a_b_c": [0.0, 0.0, 1.0], "mean_stress_in_the_plane_GPa": {"r²SCAN+rVV10": -1.3, "PBEsol": -1.6, "LDA": -1.5}, "energy_over_the_stress-free_cell_meV_per_formula_unit": {"r²SCAN+rVV10": 21.5, "PBEsol": 26.9, "LDA": 25.3}}, "what_explains_them_in_r²SCAN+rVV10": {"by_element": {"Sr": {"mean_bond_A": 2.62, "shortest_bond_A": 2.443, "coordination": 6.5, "largest_shift_A": 0.15, "mean_PBEsol_born_charge_along_a_b_c_e": [2.35, 2.35, 2.72]}, "Hf": {"mean_bond_A": 2.066, "shortest_bond_A": 2.049, "coordination": 6.0, "largest_shift_A": 0.0, "mean_PBEsol_born_charge_along_a_b_c_e": [5.65, 5.65, 4.87]}, "O": {"largest_shift_A": 0.4, "mean_PBEsol_born_charge_along_a_b_c_e": [-2.59, -2.59, -2.57]}}, "framework's_bonds": {"ideal": 24, "lost": 0, "new": 0}, "valence_edge": {"over_the_mean_potential_at_the_oxygen_cores_eV": 121.4, "elements'_shares": {"O": 0.93, "Sr": 0.05}}, "conduction_edge": {"over_the_mean_potential_at_the_oxygen_cores_eV": 126.23, "elements'_shares": {"Sr": 0.61, "O": 0.22, "Hf": 0.17}}}, "changes": {"from": "Ruddlesden–Popper Sr₂HfO₄, as a (001) film at 0% biaxial strain", "1000 over the static permittivity normal to the film": {"r²SCAN+rVV10": 1.3, "PBEsol": 1.1, "LDA": 1.5, "methods_agree_on_the_sign": "yes"}, "1000 over the mean static permittivity": {"r²SCAN+rVV10": -9.0, "PBEsol": -5.6, "LDA": -5.7, "methods_agree_on_the_sign": "yes"}, "the permittivity between fields of ±1 MV/cm normal to the film": {"r²SCAN+rVV10": -0.4, "PBEsol": -0.2, "LDA": -0.3, "methods_agree_on_the_sign": "too close to tell"}, "the gap, in eV": {"r²SCAN+rVV10": 0.47, "PBEsol": 0.48, "LDA": 0.54, "HSE06": 0.36, "dielectric-dependent hybrid": 0.32, "methods_agree_on_the_sign": "yes"}}, "r²SCAN+rVV10_structure": {"cell_A": [[4.021, 4.021, 0.0], [4.021, -4.021, 0.0], [0.0, 0.0, -12.944]], "fractional_positions": {"Sr": "0.0084 0.4847 0.1509; 0.9916 0.5153 0.8491; 0.4916 0.9847 0.1509; 0.5084 0.0153 0.8491; 0.0084 0.0153 0.6509; 0.9916 0.9847 0.3491; 0.4916 0.5153 0.6509; 0.5084 0.4847 0.3491", "Hf": "0.0000 0.5000 0.5000; 0.5000 0.0000 0.5000; 0.0000 0.0000 0.0000; 0.5000 0.5000 0.0000", "O": "0.0370 0.4912 0.6617; 0.9630 0.5088 0.3383; 0.2040 0.2039 0.4884; 0.0370 0.0088 0.1617; 0.9630 0.9912 0.8383; 0.4630 0.9912 0.6617; 0.5370 0.0088 0.3383; 0.2040 0.2961 0.9884; 0.2960 0.7039 0.4884; 0.2960 0.7961 0.9884; 0.7040 0.2961 0.5116; 0.7960 0.7961 0.5116; 0.4630 0.5088 0.1617; 0.5370 0.4912 0.8383; 0.7960 0.7039 0.0116; 0.7040 0.2039 0.0116"}}, "run_times": ["a search with the learned potential PET-MAD, 2 runs (28 atoms): 99 to 133 s each on 16 vCPUs (AMD EPYC, Intel Xeon).", "PBEsol relaxation in VASP, 7 runs (28 atoms): 206 to 406 s each on 16 vCPUs (AMD EPYC, Intel Xeon).", "PBEsol forces on displaced atoms in VASP, 4 runs (28 atoms): 718 to 1,730 s each on 16 vCPUs (AMD EPYC).", "r²SCAN+rVV10 relaxation in VASP, 2 runs (28 atoms): 1,025 to 1,043 s each on 16 vCPUs (AMD EPYC).", "PBEsol permittivity and Born charges by perturbation theory in VASP, 3 runs (28 atoms): 810 to 1,822 s each on 16 vCPUs (AMD EPYC, Intel Xeon).", "r²SCAN+rVV10 forces on displaced atoms in VASP, 5 runs (28 atoms): 550 to 936 s each on 16 vCPUs (AMD EPYC, Intel Xeon).", "r²SCAN+rVV10 relaxation under constant forces in VASP (28 atoms): 1,425 s on 16 vCPUs (AMD EPYC).", "r²SCAN+rVV10 levels on a fine mesh in VASP (28 atoms): 256 s on 16 vCPUs (Intel Xeon).", "PBEsol relaxation under constant forces in VASP (28 atoms): 522 s on 16 vCPUs (AMD EPYC).", "PBEsol levels on a fine mesh in VASP, 3 runs (28 atoms): 131 to 333 s each on 16 vCPUs (AMD EPYC, Intel Xeon).", "LDA relaxation in VASP, 2 runs (28 atoms): 321 to 620 s each on 16 vCPUs (AMD EPYC).", "LDA forces on displaced atoms in VASP, 2 runs (28 atoms): 567 to 897 s each on 16 vCPUs (AMD EPYC).", "LDA permittivity and Born charges by perturbation theory in VASP (28 atoms): 1,021 s on 16 vCPUs (Intel Xeon).", "LDA relaxation under constant forces in VASP (28 atoms): 362 s on 16 vCPUs (Intel Xeon).", "LDA levels on a fine mesh in VASP (28 atoms): 310 s on 16 vCPUs (AMD EPYC).", "HSE06 single point in VASP, 2 runs (28 atoms): 1,288 to 2,047 s each on 32 vCPUs (AMD EPYC).", "dielectric-dependent hybrid single point in VASP (28 atoms): 1,245 s on 32 vCPUs (Intel Xeon)."]}